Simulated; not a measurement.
{"formula": "MoSeS", "space_group": "P-3m1", "property": "surface energy and band edges", "of": {"face": "(0 0 0 1)", "termination": "Se, with Mo at 1.69 Å beneath it as cut"}, "method": {"name": "r²SCAN+rVV10 on a slab, with HSE06 for the band edges that are marked so", "program": "dft", "known_error": "In our tests on ten faces, ionisation energies were on average 0.4 eV off in HSE06 and 0.8 in r²SCAN, and up to 1.1 and 1.7 too low (MgO), and seven faces' affinities 0.3 and 0.4 eV off on average, and up to 0.9 and 1.2; the surface energy is untested."}, "notes": ["Layers, chains or molecules can stay where the learned potential left them, with forces under the limit, so the outer atoms' moves are unsure.", "The cut breaks no bond between nearest neighbours.", "The slab is bare and stoichiometric. A learned potential (PET-OMat) chose its cut and starting positions, from which r²SCAN+rVV10 relaxed it, with its middle held. A reconstruction may have been missed."], "caution": "The crystal's structure or ground state is in some doubt; see the notes after the results.", "values": {"surface_energy_J_per_m2": 0.2, "cleavage_energy_meV_per_A2": 25.0, "ionisation_energy_eV": 4.84, "electron_affinity_eV": 4.01, "ionisation_energy_hse06_eV": 5.02, "electron_affinity_hse06_eV": 3.76, "gap_at_face_eV": 0.83, "tensile_surface_stress_averaged_over_directions_N_per_m": 0.0, "outer_atoms_move_out_from_slab_middle_A": {"Se": 0.01}}, "structure": {"cell": {"a": 3.238, "c": 12.775}, "sites": [["Mo", "2d", "1/3", "2/3", 0.2401], ["Se", "2d", "1/3", "2/3", 0.6276], ["S", "2d", "1/3", "2/3", 0.8791]], "relaxed_in": "r²SCAN+rVV10", "starting_structure": "a calculated one from the Open Quantum Materials Database", "slab": {"atoms": 12, "thickness_A": 25.5, "surface_cell": {"a": 3.24, "b": 3.24, "gamma": 120.0}}}, "ground_state": {"method": "r²SCAN+rVV10", "program": "dft", "energy_above_hull_meV_per_atom": 10, "magnetic_order": "none"}, "notes_on_the_results": {"notes": ["Another cut of this face gives 0.19 J/m².", "The remaining notes are on the crystal's structure and ground state.", "At its size, the gap in r²SCAN+rVV10 is typically 20 to 40% too narrow, by our tests, and can be under half the real one."]}, "run_times": {"this_property": ["The learned potential PET-OMat, first guess at the structure, which DFT may not use (6 atoms): 8 s on 4 vCPUs (AMD EPYC).", "The learned potential PET-OMat, screening and relaxations of candidate slabs (at most 128 atoms, 13 faces): 94 s on 16 vCPUs (Intel Xeon).", "r²SCAN+rVV10 relaxation in a fixed cell, 2 runs (6 atoms, 49 k-points, cell with vacuum): 7 s (2 steps) and 9 s (4 steps) on 4 vCPUs (AMD EPYC).", "r²SCAN+rVV10 relaxation in a fixed cell, 2 runs (12 atoms, 49 k-points, cell with vacuum, 2 steps): 7 to 8 s each on 16 vCPUs (AMD EPYC).", "r²SCAN+rVV10 single point, 7 runs: from 6 s (6 atoms, 81 k-points, cell with vacuum) to 11 s (12 atoms, 81 k-points, cell with vacuum) on 4 vCPUs (AMD EPYC), summing to 55 s.", "r²SCAN+rVV10 single point with band energies, 3 runs: from 7 s (6 atoms, 225 k-points, bands at 1 k-point) to 17 s (12 atoms, 81 k-points, bands at 19 k-points, cell with vacuum) on 4 vCPUs (AMD EPYC), summing to 41 s.", "HSE06 single point with band energies (6 atoms, 225 k-points, bands at 1 k-point): 22 s on 16 vCPUs (AMD EPYC).", "HSE06 single point, 3 runs (6 atoms): from 10 s (25 k-points, cell with vacuum) to 28 s (225 k-points) on 16 vCPUs (AMD EPYC), summing to 52 s.", "Together these used 57 vCPU-minutes.", "These runs were for 2 cuts of its faces together."]}}